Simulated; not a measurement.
{"formula": "Ni2CoMn3(PO4)6", "space_group": "P1", "property": "orbital make-up of the electronic states", "method": {"name": "r²SCAN+U (U = 2.4 eV on Ni, 2.3 eV on Co and 1.7 eV on Mn), with Löwdin's projections of the states", "program": "our DFT code", "known_error": "In our tests on eleven compounds of Cr to Ni, VASP's U, which acts on other orbitals than our DFT code's, gave the d states 1 to 9 points more of the valence edge, in one made the lowest empty state another band's, and moved the d states' centre up by up to 0.4 eV and the anion's p down by up to 0.6 in the five where those were compared, while another choice of orbitals often changes a share by 10 to 60% of itself."}, "notes": ["Our DFT code projects the states on free atoms' orbitals, made orthogonal by Löwdin's method, and our own script averages over energy, so counts and shares are approximate.", "A shell's centre is the mean energy of the middle 80% of its filled states, over all its element's atoms, and its marks are the means around their 10% and 90% points. Its count includes its share of the bonds, so a formally empty shell has one too.", "What a shell has below the lowest energy that is counted, as in the 2s bands of N, O and F, is left out, so its count can be short.", "Energies are from the valence-band top, and states are counted down to −12 eV. A shell may have gaps between its marks, so its centre is a mean and needn't be a level. Weight in a distant band can pull a mark far out, and the centre too.", "The U lowers the filled states of the shell that it acts on and raises the empty ones, so these figures depend on its size.", "The shares of the highest filled and the lowest empty state are means over any states that are degenerate with them. Those within 0.3 eV can differ, since a flatter band nearby can outweigh that state.", "The rest of the states lies in shells that aren't named, such as most elements' outer s, or in no orbital, as between the atoms. Most metals' empty p shells aren't projected on, so their neighbours' counts and shares take in part of that weight.", "The remaining notes are on the crystal's structure and ground state.", "In our tests on oxides, the gap in r²SCAN with a U missed measured ones by 0.5 eV on average, and was about as often too wide as too narrow.", "r²SCAN+U can choose the wrong magnetic order, or give one to a crystal that really has none.", "With a U, an order of the d orbitals can distort a crystal far more than it really does."], "caution": "The crystal's structure or ground state is in some doubt; see the notes after the results.", "values": {"filled_shells": {"Ni 3d": {"electrons_per_atom": 8.2, "centre_eV": -3.63, "lower_mark_eV": -6.2, "upper_mark_eV": -2.2}, "Co 3d": {"electrons_per_atom": 6.7, "centre_eV": -5.57, "lower_mark_eV": -8.3, "upper_mark_eV": -2.0}, "Mn 3d": {"electrons_per_atom": 4.8, "centre_eV": -4.79, "lower_mark_eV": -7.7, "upper_mark_eV": -1.7}, "P 3p": {"electrons_per_atom": 1.0, "centre_eV": -6.13, "lower_mark_eV": -7.9, "upper_mark_eV": -3.1}, "O 2p": {"electrons_per_atom": 5.1, "centre_eV": -3.97, "lower_mark_eV": -7.9, "upper_mark_eV": -1.4}}, "shares_within_0.3_eV_of_the_valence_band_top_percent": {"O 2p": 45, "Mn 3d": 45, "P 3p": 2, "Ni 3d": 1, "the rest": 7}, "shares_within_0.3_eV_of_the_conduction_band_bottom_percent": {"Co 3d": 65, "O 2p": 18, "Mn 3d": 12, "P 3p": 1, "the rest": 4}, "shares_of_the_highest_filled_state_percent": {"O 2p": 49, "Mn 3d": 43, "P 3p": 1, "Ni 3d": 1, "the rest": 6}, "shares_of_the_lowest_empty_state_percent": {"Co 3d": 36, "Mn 3d": 35, "O 2p": 19, "P 3p": 2, "the rest": 8}}, "structure": {"cell": {"a": 8.248, "b": 8.295, "c": 8.396, "alpha": 60.53, "beta": 61.13, "gamma": 61.46}, "sites": [["Ni", "1a", 0, 0, 0], ["Ni", "1a", 0.4972, 0.4987, 0.5013], ["Co", "1a", 0.3549, 0.3556, 0.3614], ["Mn", "1a", 0.1351, 0.1434, 0.1457], ["Mn", "1a", 0.6388, 0.6434, 0.6418], ["Mn", "1a", 0.8564, 0.8579, 0.8614], ["P", "1a", 0.0392, 0.7524, 0.4655], ["P", "1a", 0.2487, 0.5429, 0.9585], ["P", "1a", 0.4591, 0.037, 0.7494], ["P", "1a", 0.5432, 0.9554, 0.2499], ["P", "1a", 0.7459, 0.4609, 0.0402], ["P", "1a", 0.9498, 0.2523, 0.5506], ["O", "1a", 0.0463, 0.9198, 0.2663], ["O", "1a", 0.0835, 0.7445, 0.9386], ["O", "1a", 0.1127, 0.3133, 0.5181], ["O", "1a", 0.1899, 0.379, 0.991], ["O", "1a", 0.2387, 0.5942, 0.4495], ["O", "1a", 0.2603, 0.0426, 0.9065], ["O", "1a", 0.308, 0.5128, 0.1166], ["O", "1a", 0.3823, 0.9846, 0.1919], ["O", "1a", 0.4096, 0.5656, 0.7554], ["O", "1a", 0.4504, 0.2386, 0.5897], ["O", "1a", 0.507, 0.8826, 0.6703], ["O", "1a", 0.5142, 0.1156, 0.3067], ["O", "1a", 0.5631, 0.7515, 0.4158], ["O", "1a", 0.5862, 0.4483, 0.2389], ["O", "1a", 0.6175, 0.9915, 0.8251], ["O", "1a", 0.6736, 0.5088, 0.881], ["O", "1a", 0.7465, 0.934, 0.0865], ["O", "1a", 0.747, 0.4147, 0.5741], ["O", "1a", 0.8219, 0.6175, 0.9994], ["O", "1a", 0.8807, 0.68, 0.5035], ["O", "1a", 0.9071, 0.2617, 0.0492], ["O", "1a", 0.9344, 0.0852, 0.7518], ["O", "1a", 0.9766, 0.1964, 0.3937], ["O", "1a", 0.9955, 0.8205, 0.625]], "relaxed_in": "r²SCAN+U (U = 2.4 eV on Ni, 2.3 eV on Co and 1.7 eV on Mn)", "starting_structure": "a calculated one from the Materials Project"}, "ground_state": {"method": "r²SCAN+U", "program": "our DFT code", "energy_above_hull_meV_per_atom": 40, "magnetic_order": "ferrimagnetic", "kind_of_order_is_decided_in_this_method": false}, "notes_on_the_results": {"notes": ["The remaining notes are on the crystal's structure and ground state.", "The crystal's relaxation began in space group R3 with 36 atoms in the primitive cell, and didn't keep that symmetry.", "The electrons with a U may settle in several states, and this is the lowest that a search found in this cell."]}, "run_times": {"this_property": ["Our DFT code, r²SCAN+U single point with density of states (36 atoms, 5×5×5 k-mesh, 8×8×8 k-mesh for the density of states, spin-polarised): 27 min on 16 vCPUs (AMD EPYC)."]}}